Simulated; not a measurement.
{"formula": "Ba2SnO4", "space_group": "I4/mmm", "property": "point defect", "of": {"defect": "O vacancy", "site": ["O", "4e", 0, 0, 0.1552]}, "method": {"name": "r²SCAN supercell at one k-point, searched from several starting structures in PBEsol, corrected for its size, and set against HSE06's band edges", "program": "VASP 6.6.1, with our DFT code for the band edges and the permittivity, and pydefect 0.10.1 for the correction", "known_error": "Seven anion vacancies' levels were 0.6 eV from measured ones on average; formation energies were 0.5 eV off for Schottky and Frenkel pairs, nearly all in halides, and a like calculation of neutral oxygen vacancies was 0.8 eV off."}, "notes": ["The remaining notes are on the crystal's structure and ground state.", "The gap in r²SCAN is typically 20 to 30% too narrow, by our tests."], "caution": "Some of these results are doubtful; see the notes after them.", "structure": {"cell": {"a": 4.159, "c": 13.311}, "sites": [["Ba", "4e", 0, 0, 0.3538], ["Sn", "2a", 0, 0, 0], ["O", "4c", 0, 0.5, 0], ["O", "4e", 0, 0, 0.1552]], "relaxed_in": "r²SCAN", "starting_structure": "a measured one from the Crystallography Open Database"}, "values": {"host_band_gap_eV": 4.37, "stable_charges": [2, 1, 0], "further_charges_may_be_stable": true, "transition_levels": [{"charges": "+2/+1", "above_valence_band_eV": 2.57, "below_conduction_band_eV": 1.8}, {"charges": "+1/0", "above_valence_band_eV": 2.79, "below_conduction_band_eV": 1.58}], "formation_energy_with_fermi_level_at_valence_band_top_eV": {"+2": -4.03, "+1": -1.46, "0": 1.33}, "formation_energy_with_fermi_level_in_mid_gap_eV": 0.34, "growth_for_these_energies": {"favours_the_defect": "most", "chemical_potentials_from_elements_at_0_K_eV": {"O": -3.58}, "in_equilibrium_with": ["solid BaO from the Materials Project", "solid BaSn₂ from the Materials Project"]}, "opposite_growth": {"chemical_potentials_from_elements_at_0_K_eV": {"O": -1.1}, "in_equilibrium_with": ["O₂ gas at 1000 K and 1 bar"], "adds_to_formation_energy_eV": 2.48}, "unpaired_electrons": {"+2": 0, "+1": 1, "0": 0}, "capture_of_a_carrier": {"charge_before": 1, "captures": "hole", "zero_phonon_line_eV": 2.57, "relaxation_energy_eV": 0.93, "mean_phonon_energy_meV": 46, "huang_rhys_factor": 20.1, "classical_barrier_to_nonradiative_capture_eV": 0.72, "emission_peak_if_radiative_eV": 1.64, "emission_width_at_300_K_eV": 0.58}}, "ground_state": {"method": "r²SCAN", "program": "our DFT code", "energy_above_hull_meV_per_atom": 0, "magnetic_order": "none"}, "notes_on_the_results": {"notes": ["Charges from +2 to 0 were calculated, in a supercell of 63 atoms whose images lie 11.1 Å apart. There, at one k-point, VASP relaxed six defect structures with PBEsol, and then, with r²SCAN, the best at each charge that the defect held. A relaxation stops, often at its first step in the second functional, once it is predicted to gain under 4 meV more in the first or 8 meV in the second, and that gain is counted. One that runs out of steps may have up to 50 meV left. The size correction (after Kumagai and Oba) uses a static permittivity of 12.9 to 19.6 by axis. Of two sites it is on the one that is lowest at a charge of +2, by 0.18 eV in PBEsol. Its other charges were started only there, and on another site its levels may differ.", "Aligned by the mean electrostatic potential, HSE06's valence-band top lies 0.77 eV below r²SCAN's, and its conduction-band bottom 0.16 eV above r²SCAN's, whose gap is 3.44 eV with the supercell's settings. These values leave out spin–orbit coupling, which hardly changes the ground state's gap. Unless it is said below, a deep level stays put while those edges move, so its depth changes by that edge's shift.", "At a charge of +2, its nearest Sn (at first 2.07 Å away) moves about 0.2 Å outwards. At a charge of +1, with one unpaired electron, its nearest Sn (at first 2.07 Å away) moves by under 0.05 Å on average. At a charge of 0, its nearest Sn (at first 2.07 Å away) moves about 0.25 Å inwards.", "At a charge of +1 the defect can capture a hole from the valence-band top, which frees 2.57 eV. The atoms then move, by 2.7 amu^½ Å in mass-weighted distance, and give 0.93 eV to phonons, so the emission peaks at 1.64 eV. Of that relaxation, 0.26 eV is the correction for the cell's size, mostly for the ions' polarisation beyond it. The motion and its forces are only those within the cell. By the forces that set off that motion, the phonons' mean energy is 46 meV, and so the Huang–Rhys factor is 20. That makes the band 0.49 eV wide at half its height in the cold, and 0.58 eV at 300 K. The two states' parabolas cross 0.72 eV up, which is the classical barrier to capture without light. Any error in HSE06's gap passes into these energies. Stiff modes rule the phonons' mean energy, so the Huang–Rhys factor is a lower bound. The hole is taken from its band's edge, though by this method it first traps itself in this crystal, by 0.44 eV, which would lower the zero-phonon line by as much. In our tests in GaN, this method's emission peaks were 0.15 to 0.9 eV too low.", "No run was made at a negative charge, since the search stops where PBEsol shows no level of the defect's own for more electrons, so such a state isn't ruled out.", "O₂ is taken as no richer than at 1000 K and 1 bar, and all else is at 0 K. With the Fermi level less than 2.02 eV above the valence-band top its energy is below zero, so it would form until it had pushed the Fermi level back.", "The charge +1 is stable by only 0.11 eV, which is within this method's error, so it may not be stable at all. HSE06 often makes so wide a gap too narrow, by a few tenths of an eV or, in the widest, by over 2 eV, so levels may lie further from one edge or both than is given, and one just inside the true gap may be missed. The edges' error also passes into the formation energies of charged states, and of those with a shallow or localised carrier."]}, "run_times": {"this_property": ["Our DFT code, r²SCAN single point (7 atoms, 72 k-points): 4 s on 4 vCPUs (Intel Xeon).", "Our DFT code, HSE06 single point with band energies (7 atoms, 75 k-points, bands at 4 k-points): 42 s on 16 vCPUs (Intel Xeon).", "Our DFT code, r²SCAN single point with band energies (7 atoms, 147 k-points, bands at 4 k-points): 4 s on 4 vCPUs (Intel Xeon).", "Our DFT code, r²SCAN DFPT Γ-point phonons, permittivity and Born charges with their ground state (7 atoms, 72 k-points, 72-point k-mesh for the field's response in a reduced basis): 4.4 min on 4 vCPUs (Intel Xeon).", "pydefect, finite-size charge corrections, 9 runs: 2 s each on 4 vCPUs (Intel Xeon), summing to 18 s.", "Its runs, timed or not, include those on the perfect crystal, and any on an element, but not those behind its hull of competing phases."]}}